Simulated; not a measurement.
{"material": "amorphous As₁₁Ge₅Se₈₄", "nominal_atomic_percent": {"As": 11.0, "Ge": 5.0, "Se": 84.0}, "how_its_cells_were_made": "A learned potential (a NEP) cooled 6 melts of about 100 atoms (starting temperature 1200 K) at 0.7 K/ps, under 0.3 GPa, and another, PET-MAD, annealed them. VASP, in r²SCAN+rVV10 without spin, then relaxed each glass's atoms and volume at 0 K. The melts were cooled under a load, which was chosen to bring six trial glasses near their measured densities. So fast a quench leaves more disorder than a real glass has, and the composition may really crystallise or unmix.", "cell": "Number 1 of 6. One cell's values scatter about the glass's.", "atoms_in_the_cell": {"As": 12, "Ge": 5, "Se": 87}, "structure": {"method": "A learned potential's quench, last relaxed in r²SCAN+rVV10 by our DFT code.", "cubic_cell_side_angstrom": 14.66, "positions_angstrom": {"As": [[13.64, 10.34, 2.36], [4.75, 14.39, 4.04], [11.72, 6.88, 5.78], [0.67, 13.01, 4.01], [1.28, 7.96, 5.4], [13.93, 1.79, 11.81], [7.77, 7.57, 8.87], [14.39, 7.25, 14.51], [3.34, 7.2, 13.67], [0.03, 10.67, 13.89], [2.85, 2.97, 10.04], [0.21, 11.53, 8.86]], "Ge": [[8.49, 2.62, 12.15], [4.42, 7.98, 10.34], [9.86, 1.22, 14.57], [7.54, 9.7, 11.74], [5.37, 0.91, 11.77]], "Se": [[1.14, 0.53, 10.96], [0.52, 11.17, 5.45], [7.74, 13.91, 2.91], [12.97, 5.67, 13.26], [10.78, 7.81, 2.07], [13.6, 9.68, 7.95], [0.43, 8.63, 12.66], [12.17, 5.1, 0.78], [3.66, 12.26, 6.88], [3.9, 1.26, 8.72], [2.98, 6.26, 5.62], [1.12, 9.89, 1.24], [9.59, 13.77, 8.48], [8.82, 5.74, 13.44], [8.07, 4.79, 11.37], [1.75, 5.89, 0.17], [3.17, 14.34, 5.87], [11.42, 11.29, 10.67], [6.56, 10.7, 5.96], [10.36, 3.14, 8.51], [13.59, 12.27, 10.82], [8.32, 9.88, 9.53], [12.83, 0.25, 8.79], [10.18, 10.57, 6.71], [10.78, 2.13, 12.58], [6.52, 11.77, 12.3], [4.24, 14.12, 10.27], [7.66, 2.23, 14.36], [13.37, 0.08, 13.43], [8.76, 6.68, 2.05], [12.83, 2.87, 1.11], [12.13, 2.12, 7.46], [8.62, 11.25, 5.05], [5.41, 14.62, 13.97], [4.55, 4.03, 1.12], [9.58, 5.88, 6.31], [0.38, 0.37, 0.44], [1.68, 10.8, 10.66], [11.38, 4.65, 10.05], [2.94, 6.41, 11.32], [0.25, 7.1, 3.38], [11.01, 8.68, 4.23], [6.15, 7.81, 11.99], [4.04, 4.23, 8.28], [10.0, 13.07, 10.83], [8.65, 2.17, 5.39], [3.73, 10.18, 9.67], [11.18, 12.64, 7.28], [8.23, 7.79, 6.5], [2.54, 9.59, 4.17], [5.92, 7.86, 3.62], [9.69, 13.5, 14.43], [6.23, 4.72, 4.59], [2.25, 2.5, 4.57], [0.57, 3.29, 13.19], [5.46, 9.92, 0.7], [6.52, 3.95, 2.37], [8.48, 14.53, 5.07], [7.5, 1.06, 10.68], [4.26, 12.4, 2.76], [14.1, 6.72, 10.17], [12.58, 8.45, 9.67], [12.5, 10.22, 0.18], [2.36, 5.86, 7.91], [9.81, 13.02, 2.04], [14.22, 14.6, 5.46], [13.43, 4.91, 8.84], [6.39, 2.77, 5.87], [12.01, 5.01, 4.35], [3.77, 7.91, 2.77], [3.6, 13.02, 13.77], [3.5, 1.48, 2.88], [7.34, 8.75, 1.88], [9.11, 9.45, 13.51], [13.42, 12.72, 2.47], [14.38, 5.0, 4.26], [2.03, 1.61, 13.95], [0.02, 1.8, 4.14], [0.51, 0.59, 8.63], [5.24, 5.88, 14.41], [5.46, 7.58, 8.24], [10.9, 1.88, 1.95], [4.37, 3.06, 11.94], [10.3, 7.47, 12.94], [5.9, 12.35, 7.57], [6.86, 11.6, 14.63], [2.63, 13.24, 1.21]]}}, "density": {"method": "The volume that VASP's r²SCAN+rVV10 gave after the learned potential's quench.", "known_error": "It was about 4% under the measured density in 32 chalcogenide glasses and films.", "g_per_cm3": 4.29}, "thermal_conductivity": {"method": "Calculated by the harmonic theory of Allen and Feldman, in r²SCAN+rVV10 without spin, by our plane-wave PAW DFT code. That relaxed the cell's atoms again at its volume, to 0.003 eV/Å, and found its force constants by perturbation theory, at 300 eV and Γ. They were interpolated to 4×4×4 wavevectors. The long-ranged forces of the Born charges are left out in this cell, where the filled and empty levels at that k-point, which may be a defect's, lie within 0.5 eV, and the levels there are smeared by 0.05 eV. A mode's diffusivity sums its couplings to the others by the heat flux, and we gave that sum's delta function a Gaussian's standard deviation of 0.34 meV, which is four spacings of the lower half of the modes. The modes have Bose–Einstein statistics, and the structure is frozen at every temperature. Anharmonicity, the long free paths of sound waves, any electrons' heat and a film's interfaces are left out.", "known_error": "It usually reads low, and it failed its check on changes. For about 35 chalcogenide glasses and films at room temperature, it gave a median of about 0.75 of the measured value, and 0.6 to 1.15 for eight in ten. Most bulk selenides read about 0.7, as did Ge₂Sb₂Te₅, the best-measured film, while one laboratory's films and two Te-rich glasses mostly read high. It followed the changes among bulk Ge–Ga–Se glasses, but among like tellurides it did worse than assuming none. Other temperatures are unchecked, and many such glasses soften or crystallise below 600 K.", "cautions": ["Some of these results are doubtful; see the notes after them."], "at_300_k_w_per_m_k": 0.142, "along_x_y_and_z_at_300_k_w_per_m_k": [0.148, 0.151, 0.127], "by_temperature_w_per_m_k": {"100 K": 0.131, "150 K": 0.137, "200 K": 0.14, "250 K": 0.141, "300 K": 0.142, "400 K": 0.143, "500 K": 0.143, "600 K": 0.143}, "notes_on_the_results": {"cautions": ["In this cell, some interpolated modes away from Γ are imaginary, and are left out."]}}, "run_times": ["r²SCAN+rVV10 relaxation, perturbation theory and Allen–Feldman sums in our DFT code (104 atoms): 1,068 s on 16 vCPUs (AMD EPYC)."]}